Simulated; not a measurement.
{"formula": "Zn2TeSe", "space_group": "I-42d", "property": "point defect", "of": {"defect": "Dy on Zn's site"}, "method": {"name": "r²SCAN+rVV10 supercell at one k-point, searched from several starting structures in PBEsol, corrected for its size, and set against HSE06's band edges, with the 4f electrons of Dy held in the core, as many as Dy³⁺ has", "program": "VASP 6.6.1, with our DFT code for the band edges and the permittivity, and pydefect 0.10.1 for the correction", "known_error": "This sort of defect wasn't checked systematically, but donors' levels deeper than 0.1 eV were 0.4 eV from measured ones on average, and anion vacancies' 0.6 eV; any level at which the 4f shell of Dy gains or loses an electron is missing, and so is any charge that needs one; formation energies were 0.5 eV off for Schottky and Frenkel pairs, nearly all in halides, and a like calculation of neutral oxygen vacancies was 0.8 eV off."}, "notes": ["Charges from +1 to −3 were calculated, in a supercell of 48 atoms whose images lie 11.0 Å apart. There, at one mean-value k-point, away from Γ, VASP relaxed 17 defect structures with PBEsol, and then, with r²SCAN+rVV10, the best at each charge that the defect held. A relaxation stops, often at its first step in the second functional, once it is predicted to gain under 4 meV more in the first or 8 meV in the second, and that gain is counted. One that runs out of steps may have up to 50 meV left. The size correction (after Kumagai and Oba) uses a static permittivity of 10.0.", "The 4f electrons of Dy are held in the core, so any band edge, level or trapping that they would bring is left out.", "The remaining notes are on the crystal's structure and ground state.", "The gap in r²SCAN+rVV10 is typically 20 to 30% too narrow, by our tests.", "With spin–orbit coupling a gap in r²SCAN+rVV10 is usually too narrow, so it needn't be nearer the real one than the gap without."], "caution": "Some of these results are doubtful; see the notes after them.", "structure": {"cell": {"a": 5.861, "c": 11.712}, "sites": [["Zn", "8d", 0.274, 0.25, 0.125], ["Te", "4a", 0, 0, 0], ["Se", "4b", 0, 0, 0.5]], "relaxed_in": "r²SCAN+rVV10", "starting_structure": "a calculated one from the Alexandria database"}, "values": {"host_band_gap_eV": 2.28, "stable_charges": [1, -1], "further_charges_may_be_stable": true, "transition_levels": [{"charges": "+1/-1", "above_valence_band_eV": 2.17, "below_conduction_band_eV": 0.11}], "formation_energy_with_fermi_level_at_valence_band_top_eV": {"+1": 0.49, "-1": 4.83, "-2": 7.79}, "formation_energy_with_fermi_level_in_mid_gap_eV": 1.63, "growth_for_these_energies": {"favours_the_defect": "most", "chemical_potentials_from_elements_at_0_K_eV": {"Dy": -3.02, "Zn": 0.0}, "in_equilibrium_with": ["the phases into which the crystal would decompose, in its place", "elemental Zn", "solid ZnSe from the Materials Project", "solid Dy₂Se₃ from the Materials Project"]}}, "ground_state": {"method": "r²SCAN+rVV10", "program": "our DFT code", "energy_above_hull_meV_per_atom": 14, "magnetic_order": "none"}, "notes_on_the_results": {"notes": ["Aligned by the mean electrostatic potential, HSE06's valence-band top lies 0.28 eV below r²SCAN+rVV10's, and its conduction-band bottom 0.24 eV above r²SCAN+rVV10's, whose gap is 1.77 eV with the supercell's settings. These values leave out spin–orbit coupling, which narrows the ground state's gap by 0.19 eV. Unless it is said below, a deep level stays put while those edges move, so its depth changes by that edge's shift.", "The level (+1/−1) takes more than one electron at once, but there the charge 0 lies 0.09 eV higher by a hydrogen-like estimate, so near that a negative U isn't shown.", "At a charge of +1, it has 2 Se at 2.69 Å and 2 Te at 2.90 Å, where Zn had 2 Se at 2.46 Å and 2 Te at 2.62 Å. At a charge of −1, it has 2 Se at 2.68 to 2.82 Å, 2 Te at 2.91 to 2.95 Å and 2 Zn at 2.95 to 3.21 Å, where Zn had 2 Se at 2.46 Å and 2 Te at 2.62 Å, and lies 0.4 Å off the site, and one Zn atom has moved 1.3 Å towards the defect's site.", "These energies put the crystal 14 meV per atom above its competing phases of other formulas, which is within the functional's error, so it is taken as level with them, which narrows the chemical potentials' range or fixes them.", "With the Fermi level at the valence-band top, the formation energy is 10.47 eV at a charge of −3. By these runs that charge is never stable, and in a larger cell the defect may not keep it.", "The level (+1/−1) lies so near the conduction-band bottom that the charge −1 may not be stable. This Dy has its usual valence at a charge of +1, so at −1 the last electrons may be trapped on the host's atoms beside it. Only the nearest neighbours are listed, so longer bonds may be left out.", "The remaining notes are on the crystal's structure and ground state.", "An estimate puts this formula's other structure higher. It rests on a stored DFT result in our DFT code's r²SCAN, shifted by a fit to the scale of our DFT code's r²SCAN+rVV10. Only the shift depends on a structure that a learned potential relaxed."]}, "run_times": {"this_property": ["Our DFT code, r²SCAN single point, 2 runs (8 atoms): 8 s (75 k-points) and 12 s (200 k-points) on 4 vCPUs (AMD EPYC).", "Our DFT code, r²SCAN single point with band energies, 3 runs (8 atoms): from 9 s (75 k-points, bands at 13 k-points) to 35 s (75 k-points, bands at 49 k-points) on 4 vCPUs, summing to 61 s.", "Our DFT code, HSE06 single point with band energies (8 atoms, 75 k-points, bands at 1 k-point): 37 s on 16 vCPUs (AMD EPYC).", "Our DFT code, r²SCAN DFPT Γ-point phonons, permittivity and Born charges with their ground state (8 atoms, 75 k-points, 7×7×7 k-mesh for the density and further k-points of its own for the field's response): 44 s on 16 vCPUs (AMD EPYC).", "pydefect, finite-size charge corrections, 26 runs: 2 to 3 s each on 4 vCPUs, summing to 55 s.", "Its runs, timed or not, include those on the perfect crystal, and any on an element, but not those behind its hull of competing phases."]}}